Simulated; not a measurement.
{"formula": "BaAgScSe3", "space_group": "P2_1/m", "property": "point defect", "of": {"defect": "Ag on Ba's site"}, "method": {"name": "HSE06 supercell at one k-point, with the atoms held where r²SCAN+rVV10 left them after a search in PBEsol, and corrected for its size", "program": "VASP 6.6.1, with our DFT code for the band gap and the permittivities, and pydefect 0.10.1 for the correction"}, "notes": ["Charges from +1 to −3 were calculated, in a supercell of 48 atoms whose images lie 10.5 Å apart. There, at one mean-value k-point, away from Γ, VASP relaxed 15 defect structures with PBEsol, and then, with r²SCAN+rVV10, the best at each charge that the defect held. A relaxation stops, often at its first step in the second functional, once it is predicted to gain under 4 meV more in the first or 8 meV in the second, and that gain is counted. One that runs out of steps may have up to 50 meV left. The size correction (after Kumagai and Oba) uses a static permittivity of 13.0 to 18.9 by axis.", "Where Ag has a partly filled d or f shell, its levels are less sure, since its structures and spins come from semilocal functionals, and a hybrid too can misplace such a shell.", "Only the nearest neighbours are listed, so longer bonds may be left out.", "A shallow level's depth isn't the hybrid's own, since the model takes its mass and permittivity from the study in r²SCAN.", "The remaining notes are on the crystal's structure and ground state.", "r²SCAN+rVV10 puts Cu's and Ag's filled d levels too high, so such a compound's gap is typically 0.6 to 1.1 eV too narrow, and can close."], "caution": "Some of these results are doubtful; see the notes after them.", "structure": {"cell": {"a": 8.223, "b": 4.133, "c": 9.457, "beta": 107.6}, "sites": [["Ag", "2e", 0.0871, 0.25, 0.0933], ["Ba", "2e", 0.2249, 0.25, 0.7607], ["Sc", "2e", 0.6813, 0.25, 0.6533], ["Se", "2e", 0.1038, 0.25, 0.3732], ["Se", "2e", 0.544, 0.25, 0.3568], ["Se", "2e", 0.7278, 0.25, 0.9533]], "relaxed_in": "r²SCAN+rVV10", "starting_structure": "a calculated one from the Alexandria database"}, "values": {"host_band_gap_eV": 1.41, "stable_charges": [0, -1], "transition_levels": [{"charges": "0/-1", "above_valence_band_eV": 0.03, "below_conduction_band_eV": 1.39, "kind": "shallow acceptor"}]}, "ground_state": {"method": "r²SCAN+rVV10", "program": "our DFT code", "energy_above_hull_meV_per_atom": 0, "magnetic_order": "none"}, "notes_on_the_results": {"notes": ["VASP then ran HSE06 on two of the defect's structures and on the perfect cell, with the atoms held. Those are the states that were stable in r²SCAN or might become so, with any other spin that lay lowest in PBEsol but that neither of the two could hold, and the hybrid hasn't tested any other charge. The valence-band top is the perfect cell's highest level, moved by r²SCAN's step from its k-point to the true top, and the gap of 1.4 eV is HSE06's by our DFT code.", "As the Fermi level rises through the gap, the defect's charge goes from 0 to −1. (0/−1) is shallow: no deeper state of its hole was found, and a hydrogen-like model with a calculated band mass of 0.52 free-electron masses binds it by roughly 0.027 eV. No positive state was found to be stable in the gap.", "Counting from the valence-band top, the study from r²SCAN+rVV10's energies, in the same gap, has (0/−1) shallow, about 0.027 eV from the valence-band top by a hydrogen-like model.", "At a charge of −1, it has 4 Se at 2.79 to 3.14 Å, 3 Ag at 2.85 to 2.96 Å and 1 Sc at 3.25 Å, where Ba had 7 Se at 3.22 to 3.49 Å and 3 Ag at 3.65 to 3.86 Å (of which 3 Se are now 4.06 to 4.25 Å away), and lies 1.3 Å off the site.", "In HSE06 some of the charge is in a band at a charge of 0, so that state is left out.", "These further numbers aren't settled. A state at a charge of 0 isn't counted, since some of the charge is in a band. If it is counted, then by HSE06's own states, at 0 and −1, (0/−1) lies 0.07 eV inside the valence band. The energy of so spread a hole depends on the cell. At its one k-point, the perfect crystal's highest filled level lies 0.34 eV below the valence-band top, and the hole gains up to 0.11 eV by exchange with itself.", "Another form of this crystal is 4 meV per atom lower, so this one may be unstable to a distortion that this supercell can't hold."], "on_the_method": {"known_error": "This sort of defect wasn't checked systematically, but donors' levels deeper than 0.1 eV were 0.3 eV from measured ones on average, and anion vacancies' 0.5 eV."}}, "run_times": {"this_property": ["Our DFT code, r²SCAN single point, 2 runs (12 atoms): 12 s (36 k-points) and 22 s (120 k-points) on 4 vCPUs (AMD EPYC).", "Our DFT code, r²SCAN single point with band energies (12 atoms, 80 k-points, bands at 141 k-points): 20 s on 16 vCPUs (AMD EPYC).", "Our DFT code, r²SCAN single point with band energies (12 atoms, 80 k-points, bands at 21 k-points): 25 s on 4 vCPUs (AMD EPYC).", "Our DFT code, HSE06 single point with band energies (12 atoms, 48 k-points, bands at 1 k-point): 3.1 min on 16 vCPUs (AMD EPYC).", "Our DFT code, r²SCAN single point with band energies (12 atoms, 70 k-points, bands at 4 k-points): 17 s on 4 vCPUs (AMD EPYC).", "Our DFT code, r²SCAN DFPT Γ-point phonons, permittivity and Born charges with their ground state (12 atoms, 80 k-points, further k-points of its own for the field's response): 2.4 min on 16 vCPUs (AMD EPYC).", "pydefect, finite-size charge corrections, 15 runs: 2 to 3 s each on 4 vCPUs (AMD EPYC), summing to 31 s.", "Its runs, timed or not, include those on the perfect crystal, and the semilocal search for the defect's structures."]}}